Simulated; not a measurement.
{"formula": "V6O13", "space_group": "Cm", "property": "band gap", "method": {"name": "HSE06, without phonons or spin–orbit coupling", "program": "dft", "known_error": "In our tests HSE06 and r²SCAN disagreed on which magnets are half-metals, as on Co₂MnSi and Co₂FeSi, and we have no test of one spin's gap against measurement."}, "notes": ["HSE06 exaggerates a metal's splitting of the spins, and can make a half-metal of one that really has no such gap, or no moments.", "The calculation keeps the crystal's symmetry, so it could miss a gap that needs orbitals or charges to order, or atoms to pair.", "The remaining notes are on the crystal's structure and ground state.", "r²SCAN+U can choose the wrong magnetic order, or give one to a crystal that really has none.", "A U can give moments to a compound with one d electron that really has none, as it does the metal SrVO₃, and VO₂, whose ions really pair."], "caution": "The crystal's structure or ground state is in some doubt; see the notes after the results.", "values": {"band_gap_eV": 0.0, "gap_of_one_spin_eV": 3.67, "sizes_of_the_largest_moments_within_atomic_spheres_μB": {"V": 0.99, "O": 0.14}}, "measured": ["Measured on V6O13 (phase not stated): band gap 0.12 eV (100 K, insulating phase, approximate, angle-integrated photoemission gap, soft X-ray photoemission)."], "structure": {"cell": {"a": 11.941, "b": 3.664, "c": 10.135, "beta": 100.85}, "sites": [["V", "2a", 0, 0, 0], ["V", "2a", 0.0543, 0, 0.3633], ["V", "2a", 0.1259, 0, 0.7256], ["V", "2a", 0.7005, 0, 0.9971], ["V", "2a", 0.7586, 0, 0.3594], ["V", "2a", 0.8266, 0, 0.7231], ["O", "2a", 0.027, 0, 0.1654], ["O", "2a", 0.0899, 0, 0.5598], ["O", "2a", 0.161, 0, 0.9519], ["O", "2a", 0.2324, 0, 0.361], ["O", "2a", 0.2936, 0, 0.747], ["O", "2a", 0.5326, 0, 0.9764], ["O", "2a", 0.5918, 0, 0.3624], ["O", "2a", 0.6654, 0, 0.7705], ["O", "2a", 0.7346, 0, 0.1625], ["O", "2a", 0.7993, 0, 0.5585], ["O", "2a", 0.853, 0, 0.9552], ["O", "2a", 0.9137, 0, 0.3613], ["O", "2a", 0.9739, 0, 0.7686]], "relaxed_in": "r²SCAN+U (U = 1 eV on V)", "starting_structure": "a measured one from the Crystallography Open Database"}, "ground_state": {"method": "r²SCAN+U", "program": "dft", "energy_above_hull_meV_per_atom": 0, "band_gap_eV": 0.0, "magnetic_order": "ferromagnetic", "kind_of_order_is_decided_in_this_method": false}, "notes_on_the_results": {"notes": ["It is a half-metal in HSE06: the minority spin has a gap of 3.67 eV, with the Fermi level about 2.5 eV above the gap's lower edge.", "In r²SCAN+U it is a half-metal too.", "The remaining notes are on the crystal's structure and ground state.", "The crystal's relaxation began in space group Pc with 38 atoms in the primitive cell, and ended within 0.03 Å of the higher symmetry of space group Cm.", "The magnetic order is undecided, since the lowest states are too close to rank with confidence.", "The crystal comes out as a metal with its U, which suits insulators: a U favours moments, and an order of charges or orbitals that would open a gap can be missed."]}, "run_times": {"this_property": ["HSE06 single point with band energies, 2 runs (19 atoms, 96 k-points, bands at 8 k-points, spin-polarised): 5.4 to 6.0 h each on 16 vCPUs (AMD EPYC).", "PBEsol+U single point, 2 runs (19 atoms, 15 k-points, spin-polarised): 8 to 11 s each on 4 vCPUs (AMD EPYC).", "PBEsol+U search for the lowest filling of the orbitals (19 atoms, 15 k-points, spin-polarised, light settings): 92 s on 4 vCPUs (AMD EPYC).", "Together these used 184 vCPU-hours."]}}